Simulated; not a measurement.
{"material": "amorphous SiO₂/largely crystalline HfO₂ with an oxide layer of 50% Al and 50% Ta, at 10.9×10¹⁴ cations/cm²", "family": "thinner and thicker dipole layers between amorphous silica and largely crystalline hafnia", "design": {"dopant": "Ta", "codopant": "Al", "share": 50, "cations": 12}, "added_cations_1e14_per_cm2": {"Al": 5.44, "Ta": 5.44}, "method": "Learned potentials made this structure. NEP89 quenched the two films, and PET-MAD relaxed them, and then, with every mass set to 25 u, melted the middle of the stack at 5000 K, held it at 3200 K for 4.5 ps, cooled it to 1400 K in 9 ps and then to 100 K, and relaxed it. r²SCAN at 500 eV (PAW, Γ point, dipole correction) then relaxed it for up to 12 steps, towards 0.12 eV/Å. Atoms tagged 0 stayed where the potentials put them, and those tagged 2 moved as one body. The undoped stacks' and crystalline oxides' values were calculated beforehand in the DFT code, with the same PAW files. A threshold shift is the vacuum step of a blank, which is the same stack with a layer of HfO₂, less this stack's. The blank's layer has as many cations as this one. What HSE06 adds to the blank is taken from a blank with eight. No cell was tested for whether bonds still join the silica to the hafnia.", "check_against_measurements": "At this dose the method failed its check. With La, Al and Y, mean shifts from the blank were 0.37 V off, where predicting no shift gives 0.29, though the three came out in the measured order. From the stack with no layer, which wasn't the check's zero, they were 0.20 V off. The measured values were interpolated or scaled from other doses, and the other elements and quantities are unchecked at this one. Measured with Al alone, in other stacks: +40 mV for each 10¹⁴/cm² (Suarez-Segovia et al., IEEE Electron Device Letters), and +0.12 V for 0.56 nm of its oxide (Zheng et al., IEEE Transactions on Electron Devices, 2022). Measured with Ta alone, in other stacks: about +0.1 V from a cap of unknown dose (Sato et al., VLSI Symposium 2008).", "limits": "There is no silicon channel, gate metal or fixed charge, and the layer was put at the interface by hand. The potentials have no explicit long-range electrostatics. PET-MAD's energies favour large dipoles more than r²SCAN's do, so it probably exaggerates differences between layers. The slab's free faces can set its gap. The melt's height is fixed by an assumed volume for each oxide, which the added thickness mostly repeats.", "note": "This is one small glass. Its step scatters from glass to glass by 0.6 to 1.2 V, depending on the layer, so only the mean of many is a prediction. A state's shares are as the DFT code divides it among the atoms, and another division would give other shares.", "zero_of_the_shifts": "The blank only adds HfO₂ to HfO₂, which should shift nothing, yet its vacuum step lies 0.41 ± 0.05 V from that of the stack with no layer, for an unknown cause. So the zero of these shifts is unsure by about that much, and those from the blank were mostly more negative than the measured ones.", "threshold_shift_of_all_cells_V": {"mean": 0.024, "standard_error": 0.073, "cells": 128, "mean_from_the_stack_with_no_layer": 0.434}, "r2SCAN": {"vacuum_step_hafnia_less_silica_eV": -2.152, "slab_gap_eV": 3.738, "highest_filled_state_shares": {"Si": 0.01, "O": 0.96, "Hf": 0.01, "Al": 0.01, "Ta": 0.01}, "lowest_empty_state_shares": {"Si": 0.0, "O": 0.36, "Hf": 0.02, "Al": 0.01, "Ta": 0.6}, "threshold_shift_V": 0.217, "largest_force_left_eV_per_angstrom": 0.048, "dopants": {"Al": {"effective_coordination_number": 4.14, "oxygen_bond_angstrom": 1.789, "share_of_its_oxygens_on_Si": 0.35, "share_of_its_oxygens_on_Hf": 0.25}, "Ta": {"effective_coordination_number": 4.83, "oxygen_bond_angstrom": 1.934, "share_of_its_oxygens_on_Si": 0.23, "share_of_its_oxygens_on_Hf": 0.43}}, "Si_O_Si_bridges": 41, "oxygens_on_one_Si": 14, "O_O_bonds": 0}, "structure_from_the_learned_potentials": {"cell_angstrom": [10.5, 10.5, 31.0], "elements": "Si O Si Si Si O O Si O O Si O O O O O Si O Si O O O O Si O Si Si O O O O Si O O O Si Si Si O O O Si Si Si Si O Si O O O O O O Si O O Si O O O O O O O O O Si O O Si O O Hf Hf O O O O Hf O Hf O O O O O O O Hf O O O O Hf Hf O O O Hf Hf O O Hf Hf O O O Hf O O O O O O O Hf Hf O Hf O O O O O O O O Hf O Hf O Hf Hf O O Hf O Hf O Hf O Hf Hf O O O Al O Ta O Ta O O O O Ta O O Al O O O Ta O O Ta Ta O O Al Al O O Al O O Al O O O", "tags": "000101000001100001110101011000110100001110110110101011000011010011101011212221211122111211212222122122212211221122212211112211121211211221221111111111111111111111111111111111111111", "positions_angstrom": [[4.517, 4.554, 6.483], [3.075, 4.313, 7.176], [4.161, 9.939, 6.5], [5.757, 7.237, 10.986], [8.043, 7.101, 6.566], [4.043, 0.586, 10.593], [4.951, 3.144, 5.826], [3.866, 0.668, 8.981], [1.1, 3.578, 8.843], [8.564, 9.489, 8.932], [5.426, 1.963, 6.843], [8.208, 10.44, 11.451], [0.551, 1.968, 14.541], [9.339, 2.092, 8.571], [1.422, 2.11, 6.736], [8.844, 5.83, 5.969], [1.598, 0.598, 7.316], [4.172, 7.567, 10.784], [3.364, 10.449, 11.952], [6.772, 8.436, 10.559], [9.036, 8.365, 6.628], [7.406, 4.383, 12.258], [6.899, 2.22, 7.409], [0.842, 7.54, 17.107], [2.257, 0.732, 8.795], [3.39, 5.441, 13.617], [8.232, 9.137, 10.448], [7.51, 6.721, 8.063], [4.508, 1.939, 8.197], [8.569, 0.456, 6.674], [9.538, 8.342, 10.955], [10.312, 7.109, 11.621], [5.689, 4.797, 7.59], [3.046, 6.884, 12.976], [2.621, 10.382, 6.281], [6.006, 6.187, 8.362], [9.541, 4.578, 6.685], [8.461, 1.982, 7.19], [9.389, 5.846, 11.315], [5.918, 6.002, 9.94], [2.118, 4.444, 13.491], [9.264, 9.726, 7.464], [6.291, 5.239, 13.109], [2.747, 7.615, 11.568], [1.624, 3.633, 7.29], [2.389, 9.18, 11.609], [10.148, 8.26, 14.55], [5.227, 0.574, 6.028], [6.219, 6.744, 12.446], [0.638, 4.596, 6.426], [4.718, 4.739, 12.982], [5.017, 7.252, 7.641], [0.875, 7.852, 15.498], [5.256, 9.932, 14.303], [9.304, 4.631, 8.318], [4.519, 5.859, 5.492], [5.155, 7.275, 6.015], [0.322, 10.137, 7.509], [10.048, 4.775, 15.781], [2.387, 0.843, 12.855], [6.736, 7.377, 5.631], [10.287, 7.36, 13.23], [4.384, 8.617, 5.594], [4.37, 9.854, 8.14], [1.337, 6.946, 11.049], [9.531, 3.409, 10.738], [9.007, 4.395, 11.931], [8.979, 3.137, 6.168], [0.742, 9.004, 17.871], [10.008, 3.449, 9.203], [6.673, 5.31, 14.648], [8.232, 1.742, 13.698], [3.752, 2.986, 23.988], [2.05, 6.568, 21.449], [8.995, 1.575, 23.503], [3.754, 1.614, 25.462], [2.005, 4.104, 23.686], [3.767, 0.171, 21.487], [0.253, 2.989, 23.983], [2.075, 3.679, 16.111], [5.541, 1.248, 21.363], [1.92, 2.646, 19.823], [5.5, 1.575, 23.502], [3.75, 6.873, 25.433], [0.24, 2.669, 21.855], [0.306, 8.0, 21.805], [7.327, 0.101, 21.495], [2.007, 9.36, 23.674], [5.518, 6.59, 21.38], [3.819, 5.465, 21.693], [7.252, 4.434, 25.506], [1.988, 5.097, 20.117], [3.749, 4.431, 25.508], [0.255, 8.244, 23.954], [5.5, 5.582, 25.072], [9.001, 4.101, 23.691], [1.062, 1.453, 17.624], [3.758, 9.67, 25.492], [9.005, 0.319, 25.08], [0.45, 9.107, 19.996], [5.5, 4.102, 23.696], [0.254, 4.434, 25.501], [7.255, 8.24, 23.958], [3.803, 4.015, 20.178], [0.251, 6.874, 25.426], [5.498, 6.829, 23.48], [5.566, 2.651, 19.952], [9.002, 6.698, 21.35], [5.509, 9.358, 23.677], [2.004, 6.833, 23.476], [2.082, 7.917, 19.962], [5.012, 5.99, 17.132], [7.249, 1.616, 25.464], [0.256, 9.671, 25.492], [0.254, 1.615, 25.453], [8.942, 1.279, 21.384], [3.756, 8.241, 23.956], [7.249, 6.874, 25.435], [7.172, 4.039, 20.241], [3.822, 7.987, 21.8], [7.284, 2.693, 21.857], [9.948, 6.783, 17.544], [8.996, 6.83, 23.477], [7.259, 9.67, 25.497], [7.233, 8.012, 21.681], [3.697, 2.681, 21.805], [2.146, 10.444, 19.603], [2.004, 5.582, 25.065], [9.003, 5.23, 19.683], [7.25, 2.987, 23.989], [7.32, 5.492, 21.649], [3.949, 7.524, 16.555], [9.002, 5.581, 25.067], [0.404, 4.116, 18.267], [0.183, 0.198, 21.232], [5.507, 0.319, 25.081], [2.008, 1.577, 23.501], [0.262, 4.058, 20.338], [9.004, 9.359, 23.675], [2.008, 0.32, 25.078], [5.54, 7.911, 19.821], [2.034, 1.317, 21.303], [3.842, 9.169, 20.035], [7.452, 3.738, 18.137], [7.414, 8.549, 18.054], [3.346, 3.969, 18.199], [3.649, 4.555, 16.56], [4.613, 9.875, 12.814], [8.395, 0.076, 13.328], [7.733, 5.873, 16.957], [0.714, 3.773, 14.588], [4.781, 8.656, 15.185], [3.701, 1.336, 17.368], [10.247, 9.88, 13.984], [9.914, 4.121, 13.227], [8.093, 1.824, 18.095], [2.091, 10.253, 15.59], [8.941, 2.665, 19.874], [1.342, 0.474, 14.183], [2.214, 6.756, 17.317], [5.516, 5.161, 19.883], [4.996, 0.852, 14.965], [7.165, 9.134, 19.847], [8.801, 8.198, 15.411], [6.616, 1.302, 17.186], [2.301, 0.099, 17.414], [9.247, 4.633, 17.458], [3.644, 9.047, 17.9], [3.552, 5.782, 15.199], [1.831, 3.042, 17.862], [8.347, 7.542, 16.974], [6.879, 9.762, 14.015], [5.159, 3.578, 16.211], [6.27, 5.031, 16.307], [9.072, 8.262, 19.988], [5.612, 10.361, 19.75], [5.109, 1.797, 16.394], [8.465, 0.271, 19.242], [0.144, 5.512, 21.718], [9.244, 2.601, 16.906]]}, "structure_after_r2SCAN": {"cell_angstrom": [10.5, 10.5, 31.0], "elements": "Si O Si Si Si O O Si O O Si O O O O O Si O Si O O O O Si O Si Si O O O O Si O O O Si Si Si O O O Si Si Si Si O Si O O O O O O Si O O Si O O O O O O O O O Si O O Si O O Hf Hf O O O O Hf O Hf O O O O O O O Hf O O O O Hf Hf O O O Hf Hf O O Hf Hf O O O Hf O O O O O O O Hf Hf O Hf O O O O O O O O Hf O Hf O Hf Hf O O Hf O Hf O Hf O Hf Hf O O O Al O Ta O Ta O O O O Ta O O Al O O O Ta O O Ta Ta O O Al Al O O Al O O Al O O O", "tags": "000101000001100001110101011000110100001110110110101011000011010011101011212221211122111211212222122122212211221122212211112211121211211221221111111111111111111111111111111111111111", "positions_angstrom": [[4.517, 4.554, 6.483], [3.075, 4.313, 7.176], [4.161, 9.939, 6.5], [5.945, 7.342, 10.992], [8.043, 7.101, 6.566], [4.125, 0.622, 10.574], [4.951, 3.144, 5.826], [3.866, 0.668, 8.981], [1.1, 3.578, 8.843], [8.564, 9.489, 8.932], [5.426, 1.963, 6.843], [8.507, 10.564, 11.408], [0.942, 2.112, 14.746], [9.339, 2.092, 8.571], [1.422, 2.11, 6.736], [8.844, 5.83, 5.969], [1.598, 0.598, 7.316], [4.396, 7.82, 10.832], [3.645, 10.624, 12.053], [6.962, 8.539, 10.628], [9.036, 8.365, 6.628], [7.788, 4.528, 12.367], [6.899, 2.22, 7.409], [1.337, 7.836, 17.103], [2.257, 0.732, 8.795], [3.805, 5.537, 13.677], [8.416, 9.215, 10.481], [7.51, 6.721, 8.063], [4.508, 1.939, 8.197], [8.569, 0.456, 6.674], [9.722, 8.393, 10.952], [10.598, 7.241, 11.644], [5.689, 4.797, 7.59], [3.383, 6.924, 12.987], [2.621, 10.382, 6.281], [6.006, 6.187, 8.362], [9.541, 4.578, 6.685], [8.461, 1.982, 7.19], [9.816, 5.884, 11.376], [5.957, 6.084, 9.957], [2.554, 4.515, 13.559], [9.264, 9.726, 7.464], [6.67, 5.401, 13.166], [3.016, 7.775, 11.673], [1.624, 3.633, 7.29], [2.658, 9.314, 11.968], [10.551, 8.474, 14.553], [5.227, 0.574, 6.028], [6.466, 6.846, 12.431], [0.638, 4.596, 6.426], [5.134, 4.8, 13.101], [5.017, 7.252, 7.641], [1.301, 8.108, 15.488], [5.704, 10.192, 14.288], [9.304, 4.631, 8.318], [4.519, 5.859, 5.492], [5.155, 7.275, 6.015], [0.322, 10.137, 7.509], [10.559, 5.048, 15.81], [2.728, 1.102, 12.929], [6.736, 7.377, 5.631], [10.595, 7.547, 13.248], [4.384, 8.617, 5.594], [4.37, 9.854, 8.14], [1.623, 7.169, 11.074], [9.672, 3.431, 10.776], [9.373, 4.458, 12.006], [8.979, 3.137, 6.168], [1.295, 9.276, 17.906], [10.008, 3.449, 9.203], [7.127, 5.619, 14.673], [8.677, 1.926, 13.58], [4.384, 3.287, 24.034], [2.67, 6.858, 21.495], [9.628, 1.876, 23.549], [4.386, 1.914, 25.508], [2.637, 4.405, 23.732], [4.377, 0.465, 21.525], [0.886, 3.29, 24.029], [2.575, 3.89, 16.17], [6.156, 1.532, 21.411], [2.492, 2.926, 19.862], [6.133, 1.876, 23.548], [4.382, 7.174, 25.479], [0.862, 2.971, 21.908], [0.938, 8.302, 21.849], [7.945, 0.4, 21.566], [2.639, 9.661, 23.72], [6.13, 6.878, 21.429], [4.439, 5.752, 21.735], [7.885, 4.735, 25.552], [2.606, 5.376, 20.177], [4.381, 4.732, 25.554], [0.888, 8.544, 24.0], [6.133, 5.883, 25.118], [9.633, 4.402, 23.737], [1.654, 1.696, 17.704], [4.391, 9.97, 25.538], [9.638, 0.62, 25.126], [1.075, 9.392, 20.038], [6.133, 4.402, 23.742], [0.887, 4.735, 25.547], [7.888, 8.541, 24.004], [4.419, 4.307, 20.211], [0.884, 7.174, 25.472], [6.13, 7.13, 23.526], [6.214, 2.922, 19.993], [9.624, 6.994, 21.396], [6.142, 9.659, 23.723], [2.637, 7.134, 23.522], [2.7, 8.194, 20.0], [5.519, 6.265, 17.152], [7.882, 1.916, 25.51], [0.889, 9.972, 25.538], [0.887, 1.916, 25.499], [9.559, 1.574, 21.439], [4.389, 8.542, 24.002], [7.882, 7.175, 25.481], [7.796, 4.338, 20.316], [4.443, 8.28, 21.844], [7.912, 2.996, 21.915], [10.462, 7.063, 17.572], [9.629, 7.131, 23.523], [7.891, 9.971, 25.543], [7.851, 8.317, 21.721], [4.315, 2.976, 21.829], [2.759, 10.72, 19.643], [2.636, 5.883, 25.111], [9.598, 5.534, 19.744], [7.882, 3.288, 24.035], [7.938, 5.799, 21.713], [4.444, 7.773, 16.56], [9.634, 5.882, 25.113], [0.979, 4.43, 18.317], [0.794, 0.498, 21.261], [6.14, 0.62, 25.127], [2.641, 1.878, 23.547], [0.871, 4.352, 20.389], [9.637, 9.66, 23.721], [2.64, 0.62, 25.124], [6.151, 8.192, 19.873], [2.644, 1.606, 21.342], [4.458, 9.454, 20.071], [8.044, 4.012, 18.214], [8.0, 8.824, 18.123], [3.909, 4.222, 18.237], [4.166, 4.764, 16.582], [4.993, 10.171, 12.831], [8.825, 0.252, 13.258], [8.253, 6.121, 17.003], [1.143, 3.914, 14.663], [5.23, 8.92, 15.177], [4.311, 1.56, 17.38], [10.676, 10.077, 13.98], [10.343, 4.171, 13.267], [8.66, 2.107, 18.146], [2.598, 10.47, 15.641], [9.552, 2.951, 19.926], [1.74, 0.654, 14.273], [2.705, 7.049, 17.297], [6.135, 5.443, 19.937], [5.534, 1.119, 14.967], [7.775, 9.414, 19.909], [9.226, 8.441, 15.446], [7.228, 1.584, 17.161], [2.896, 0.357, 17.446], [9.804, 4.915, 17.517], [4.222, 9.29, 17.939], [4.023, 5.968, 15.228], [2.372, 3.306, 17.923], [8.854, 7.789, 17.02], [7.315, 9.961, 13.973], [5.716, 3.834, 16.254], [6.78, 5.321, 16.329], [9.693, 8.555, 20.044], [6.223, 10.645, 19.811], [5.7, 2.049, 16.396], [9.034, 0.562, 19.294], [0.76, 5.811, 21.761], [9.85, 2.896, 16.997]]}, "run_times": ["melt and quench of 2 cells with the learned potential PET-MAD, 64 runs (180 atoms): 3,320 to 6,117 s each on 4 vCPUs (AMD EPYC, Intel Xeon).", "r²SCAN relaxation, 128 runs (180 atoms): 128 to 906 s each on 16 vCPUs (AMD EPYC, Intel Xeon).", "HSE06 single point, 4 runs (180 atoms): 454 to 671 s each on 16 vCPUs (AMD EPYC)."]}